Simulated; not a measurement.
{"series": "Wet etching of Si(GeH₃)₃–H, with 3 further water molecules", "what_changes": "the etchant", "about": "These values are gathered from the members' own records, and the series may have further members that aren't given here. A pair of members is compared in the methods that have both. The methods disagree on it if two put it in opposite orders, each by more than any stated margin, and it's otherwise too close to tell if one is within that margin. Signs are counted likewise. A percentage is null where the mean size is within the margin. Agreement between methods doesn't show that they're right.", "quantities": [{"quantity": "the free-energy barrier at 25 °C, in kJ/mol, as the largest rise from the separate reactants, their complex or an intermediate", "methods_and_checks": ["Each cluster is a free molecule, whose name gives the bond that breaks after a dash, or as atoms 1 and 2 of its SMILES, and one step's rate isn't a film's etch rate. The functionals' values are def2-TZVPD single points by PySCF 2.15.1, in SMD water unless another continuum is named, on B3LYP-D4's structures, which a learned potential proposed, and with B3LYP-D4's vibrations. Any CCSD(T) is Psi4 1.11's DLPNO, with MP2's correction to the basis limit and ωB97M-V's solvation. The separate reactants are the cluster alone, and the etchant with its waters, each at 1 mol/L but for water, which is pure. Every method's barrier is along the path whose top is the lowest found by ωB97M-V, though it may start from a minimum beside that path, and every method's highest free energy is on that same path, which needn't be the lowest by the other methods. These calculations missed their check against measurements. ωB97M-V's barriers are 13 kJ/mol (17%) off on average for molecules in water, and order 49 of 53 clearly different pairs rightly, but its differences are about as far off as the measured ones are large. Against films' etch rates it's 27 kJ/mol (30%) off for Si, Ge and their compounds, and 44 (54%) too low for metals' oxides. It orders only 24 of 35 clear pairs of films rightly, and wrongly makes nitride faster than silica in dilute HF, and Ge slower than Si in H₂O₂.", {"for": ["OH⁻", "H₃O⁺ (hydrolysis)", "water, helped by H₃PO₄", "water, helped by NH₃", "OH⁻ with N(CH₃)₄⁺"], "about": "Water's own path also runs in such a bath, so a barrier above water's doesn't mean that this etchant slows the step."}, {"for": ["H₃O⁺ (hydrolysis)"], "about": "H₃O⁺ has to stay beside the bond, and one of its own few waters attacks, so its barrier is probably higher than in a bath. "}, {"for": ["HF with H₃O⁺", "F⁻ with NH₄⁺", "HF₂⁻ with NH₄⁺", "OH⁻ with N(CH₃)₄⁺", "H₂O₂ with HF, as an oxidant", "H₂O₂ with F⁻, as an oxidant", "H₂O₂ with NH₃, as an oxidant", "H₂O₂ with HCl, as an oxidant", "peracetic acid with HF, as an oxidant", "H₂SO₅, as an oxidant"], "about": "The etchant's parts start together, and the cost of bringing them together from a dilute bath is left out."}, {"for": ["H₂O₂, as an oxidant", "HO₂⁻, as an oxidant", "peracetic acid, as an oxidant", "H₂O₂ with HF, as an oxidant", "H₂O₂ with F⁻, as an oxidant", "H₂O₂ with NH₃, as an oxidant", "H₂O₂ with HCl, as an oxidant", "peracetic acid with HF, as an oxidant", "H₂SO₅, as an oxidant"], "about": "In our oxidations by peroxides, ωB97M-V is on average 14 kJ/mol (about 12% of the barrier) above CCSD(T) at 100 highest saddles whose O–O is over 1.7 Å, by up to 49, but on average level with it at 292 shorter ones. So a barrier with a long O–O is probably too high, and its choice between two mechanisms with unlike O–O lengths is unreliable."}, {"for": ["H₂O₂, as an oxidant", "HO₂⁻, as an oxidant", "peracetic acid, as an oxidant", "H₂O₂ with HF, as an oxidant", "H₂O₂ with F⁻, as an oxidant", "H₂O₂ with NH₃, as an oxidant", "H₂O₂ with HCl, as an oxidant", "peracetic acid with HF, as an oxidant", "H₂SO₅, as an oxidant", "ClO⁻, as an oxidant"], "about": "The products' complex is the lowest oxidised form that was found, which may lie further steps beyond the last saddle."}, {"for": ["ClO⁻, as an oxidant"], "about": "The search sought only the transfer of the oxidant's O, and not of its Cl, which may be much faster."}], "members": [{"member": "water", "note": "Associative.", "ωB97M-V": 144.3, "PBE0-D3(BJ)": 130.5, "r²SCAN-D4": 119.6, "LC-ωPBE-D3(BJ)": 145.9, "ωB97M-V in C-PCM": 151.4}, {"member": "OH⁻", "note": "Associative.", "ωB97M-V": 78.4, "PBE0-D3(BJ)": 78.2, "r²SCAN-D4": 75.0, "LC-ωPBE-D3(BJ)": 87.1, "ωB97M-V in C-PCM": 74.6}, {"member": "H₃O⁺ (hydrolysis)", "note": "Direct.", "PBE0-D3(BJ)": 134.5, "r²SCAN-D4": 130.5, "LC-ωPBE-D3(BJ)": 140.1, "ωB97M-V in C-PCM": 158.6}, {"member": "HF", "note": "Associative.", "ωB97M-V": 87.1, "PBE0-D3(BJ)": 84.9, "r²SCAN-D4": 81.5, "LC-ωPBE-D3(BJ)": 92.5, "ωB97M-V in C-PCM": 104.1}, {"member": "F⁻", "note": "Associative.", "ωB97M-V": 128.5, "PBE0-D3(BJ)": 121.2, "r²SCAN-D4": 110.7, "LC-ωPBE-D3(BJ)": 134.0, "ωB97M-V in C-PCM": 124.8}, {"member": "HF₂⁻", "note": "Associative.", "ωB97M-V": 99.6, "PBE0-D3(BJ)": 100.2, "r²SCAN-D4": 86.5, "LC-ωPBE-D3(BJ)": 106.9, "ωB97M-V in C-PCM": 97.7}, {"member": "HF with H₃O⁺", "note": "Direct. Its zero leaves out the coming together of HF and H₃O⁺ from a dilute bath, whose free energy is +21 kJ/mol by ωB97M-V at 1 mol/L, from three waters round each.", "ωB97M-V": 108.8, "PBE0-D3(BJ)": 108.6, "r²SCAN-D4": 99.2, "LC-ωPBE-D3(BJ)": 111.8, "ωB97M-V in C-PCM": 128.2}, {"member": "F⁻ with NH₄⁺", "note": "Associative. Its zero leaves out the coming together of F⁻ and NH₄⁺ from a dilute bath, whose free energy is −6 kJ/mol by ωB97M-V at 1 mol/L, from three waters round each.", "ωB97M-V": 117.2, "PBE0-D3(BJ)": 111.0, "r²SCAN-D4": 103.2, "LC-ωPBE-D3(BJ)": 123.3, "ωB97M-V in C-PCM": 113.2}, {"member": "HF₂⁻ with NH₄⁺", "note": "Associative. Its zero leaves out the coming together of HF₂⁻ and NH₄⁺ from a dilute bath, whose free energy is +11 kJ/mol by ωB97M-V at 1 mol/L, from three waters round each.", "ωB97M-V": 88.7, "PBE0-D3(BJ)": 87.1, "r²SCAN-D4": 79.3, "LC-ωPBE-D3(BJ)": 91.7, "ωB97M-V in C-PCM": 95.0}, {"member": "water, helped by H₃PO₄", "note": "Direct.", "ωB97M-V": 147.6, "PBE0-D3(BJ)": 140.0, "r²SCAN-D4": 132.2, "LC-ωPBE-D3(BJ)": 142.7, "ωB97M-V in C-PCM": 159.5}, {"member": "water, helped by NH₃", "note": "Associative.", "ωB97M-V": 108.3, "PBE0-D3(BJ)": 98.5, "r²SCAN-D4": 89.7, "LC-ωPBE-D3(BJ)": 105.9, "ωB97M-V in C-PCM": 108.3}, {"member": "OH⁻ with N(CH₃)₄⁺", "note": "Associative. Its zero leaves out the coming together of C₄H₁₂N⁺ and OH⁻ from a dilute bath, whose free energy is +6 kJ/mol by ωB97M-V at 1 mol/L, from three waters round each.", "ωB97M-V": 81.4, "PBE0-D3(BJ)": 76.9, "r²SCAN-D4": 74.5, "LC-ωPBE-D3(BJ)": 81.0, "ωB97M-V in C-PCM": 85.5}, {"member": "NH₂O⁻", "note": "Associative. Its record lists a doubt.", "ωB97M-V": 83.8, "PBE0-D3(BJ)": 80.7, "r²SCAN-D4": 73.8, "LC-ωPBE-D3(BJ)": 85.6}, {"member": "H₂O₂, as an oxidant", "note": "Oxidation in several steps.", "ωB97M-V": 146.3, "PBE0-D3(BJ)": 133.0, "r²SCAN-D4": 102.2, "LC-ωPBE-D3(BJ)": 167.3, "ωB97M-V in C-PCM": 150.1}, {"member": "HO₂⁻, as an oxidant", "note": "Oxidation in several steps.", "ωB97M-V": 107.5, "PBE0-D3(BJ)": 92.0, "r²SCAN-D4": 58.2, "LC-ωPBE-D3(BJ)": 136.2, "ωB97M-V in C-PCM": 99.2}, {"member": "peracetic acid, as an oxidant", "note": "Oxidation in one step. Its record lists a doubt.", "ωB97M-V": 141.2, "PBE0-D3(BJ)": 107.7, "r²SCAN-D4": 74.6, "LC-ωPBE-D3(BJ)": 160.1, "ωB97M-V in C-PCM": 157.2}, {"member": "H₂O₂ with HF, as an oxidant", "note": "Oxidation in one step. Its zero leaves out the coming together of HF and H₂O₂ from a dilute bath, whose free energy is +10 kJ/mol by ωB97M-V at 1 mol/L, from three waters round each.", "ωB97M-V": 145.1, "PBE0-D3(BJ)": 131.7, "r²SCAN-D4": 103.0, "LC-ωPBE-D3(BJ)": 164.6, "ωB97M-V in C-PCM": 149.1}, {"member": "H₂O₂ with F⁻, as an oxidant", "note": "Oxidation in several steps. Its zero leaves out the coming together of F⁻ and H₂O₂ from a dilute bath, whose free energy is −6 kJ/mol by ωB97M-V at 1 mol/L, from three waters round each.", "ωB97M-V": 149.5, "PBE0-D3(BJ)": 133.6, "r²SCAN-D4": 99.8, "LC-ωPBE-D3(BJ)": 177.7, "ωB97M-V in C-PCM": 141.6}, {"member": "H₂O₂ with NH₃, as an oxidant", "note": "Oxidation in several steps. Its zero leaves out the coming together of NH₃ and H₂O₂ from a dilute bath, whose free energy is +3 kJ/mol by ωB97M-V at 1 mol/L, from three waters round each.", "ωB97M-V": 121.5, "PBE0-D3(BJ)": 103.9, "r²SCAN-D4": 68.1, "LC-ωPBE-D3(BJ)": 145.4, "ωB97M-V in C-PCM": 125.6}, {"member": "H₂O₂ with HCl, as an oxidant", "note": "Oxidation in one step. Its zero leaves out the coming together of Cl⁻, H₃O⁺ and H₂O₂ from a dilute bath, whose free energy is +42 kJ/mol by ωB97M-V at 1 mol/L, from three waters round each.", "ωB97M-V": 138.5, "PBE0-D3(BJ)": 115.4, "r²SCAN-D4": 83.6, "LC-ωPBE-D3(BJ)": 158.0, "ωB97M-V in C-PCM": 140.1}, {"member": "peracetic acid with HF, as an oxidant", "note": "Oxidation in one step. Its zero leaves out the coming together of C₂H₄O₃ and HF from a dilute bath, whose free energy is +7 kJ/mol by ωB97M-V at 1 mol/L, from three waters round each. Its record lists a doubt.", "ωB97M-V": 139.5, "PBE0-D3(BJ)": 116.8, "LC-ωPBE-D3(BJ)": 155.4, "ωB97M-V in C-PCM": 147.0}, {"member": "H₂SO₅, as an oxidant", "note": "Oxidation in one step. Its zero leaves out the coming together of HSO₅⁻ and H₃O⁺ from a dilute bath, whose free energy is +20 kJ/mol by ωB97M-V at 1 mol/L, from three waters round each. Its record lists a doubt.", "ωB97M-V": 135.8, "PBE0-D3(BJ)": 103.2, "r²SCAN-D4": 72.8, "LC-ωPBE-D3(BJ)": 150.4, "ωB97M-V in C-PCM": 155.4}, {"member": "ClO⁻, as an oxidant", "note": "Oxidation in several steps.", "ωB97M-V": 100.2, "PBE0-D3(BJ)": 79.1, "r²SCAN-D4": 50.8, "LC-ωPBE-D3(BJ)": 128.1, "ωB97M-V in C-PCM": 92.3}]}, {"quantity": "the path's highest free energy above the separate reactants at 25 °C, in kJ/mol", "methods_and_checks": ["Each cluster is a free molecule, whose name gives the bond that breaks after a dash, or as atoms 1 and 2 of its SMILES, and one step's rate isn't a film's etch rate. The functionals' values are def2-TZVPD single points by PySCF 2.15.1, in SMD water unless another continuum is named, on B3LYP-D4's structures, which a learned potential proposed, and with B3LYP-D4's vibrations. Any CCSD(T) is Psi4 1.11's DLPNO, with MP2's correction to the basis limit and ωB97M-V's solvation. The separate reactants are the cluster alone, and the etchant with its waters, each at 1 mol/L but for water, which is pure. Every method's barrier is along the path whose top is the lowest found by ωB97M-V, though it may start from a minimum beside that path, and every method's highest free energy is on that same path, which needn't be the lowest by the other methods. These calculations missed their check against measurements. ωB97M-V's barriers are 13 kJ/mol (17%) off on average for molecules in water, and order 49 of 53 clearly different pairs rightly, but its differences are about as far off as the measured ones are large. Against films' etch rates it's 27 kJ/mol (30%) off for Si, Ge and their compounds, and 44 (54%) too low for metals' oxides. It orders only 24 of 35 clear pairs of films rightly, and wrongly makes nitride faster than silica in dilute HF, and Ge slower than Si in H₂O₂.", {"for": ["OH⁻", "H₃O⁺ (hydrolysis)", "water, helped by H₃PO₄", "water, helped by NH₃", "OH⁻ with N(CH₃)₄⁺"], "about": "Water's own path also runs in such a bath, so a barrier above water's doesn't mean that this etchant slows the step."}, {"for": ["H₃O⁺ (hydrolysis)"], "about": "H₃O⁺ has to stay beside the bond, and one of its own few waters attacks, so its barrier is probably higher than in a bath. "}, {"for": ["HF with H₃O⁺", "F⁻ with NH₄⁺", "HF₂⁻ with NH₄⁺", "OH⁻ with N(CH₃)₄⁺", "H₂O₂ with HF, as an oxidant", "H₂O₂ with F⁻, as an oxidant", "H₂O₂ with NH₃, as an oxidant", "H₂O₂ with HCl, as an oxidant", "peracetic acid with HF, as an oxidant", "H₂SO₅, as an oxidant"], "about": "The etchant's parts start together, and the cost of bringing them together from a dilute bath is left out."}, {"for": ["H₂O₂, as an oxidant", "HO₂⁻, as an oxidant", "peracetic acid, as an oxidant", "H₂O₂ with HF, as an oxidant", "H₂O₂ with F⁻, as an oxidant", "H₂O₂ with NH₃, as an oxidant", "H₂O₂ with HCl, as an oxidant", "peracetic acid with HF, as an oxidant", "H₂SO₅, as an oxidant"], "about": "In our oxidations by peroxides, ωB97M-V is on average 14 kJ/mol (about 12% of the barrier) above CCSD(T) at 100 highest saddles whose O–O is over 1.7 Å, by up to 49, but on average level with it at 292 shorter ones. So a barrier with a long O–O is probably too high, and its choice between two mechanisms with unlike O–O lengths is unreliable."}, {"for": ["H₂O₂, as an oxidant", "HO₂⁻, as an oxidant", "peracetic acid, as an oxidant", "H₂O₂ with HF, as an oxidant", "H₂O₂ with F⁻, as an oxidant", "H₂O₂ with NH₃, as an oxidant", "H₂O₂ with HCl, as an oxidant", "peracetic acid with HF, as an oxidant", "H₂SO₅, as an oxidant", "ClO⁻, as an oxidant"], "about": "The products' complex is the lowest oxidised form that was found, which may lie further steps beyond the last saddle."}, {"for": ["ClO⁻, as an oxidant"], "about": "The search sought only the transfer of the oxidant's O, and not of its Cl, which may be much faster."}], "members": [{"member": "water", "ωB97M-V": 144.3, "PBE0-D3(BJ)": 130.5, "r²SCAN-D4": 119.6, "LC-ωPBE-D3(BJ)": 145.9, "ωB97M-V in C-PCM": 151.4}, {"member": "OH⁻", "ωB97M-V": 78.4, "PBE0-D3(BJ)": 78.2, "r²SCAN-D4": 75.0, "LC-ωPBE-D3(BJ)": 87.1, "ωB97M-V in C-PCM": 74.6}, {"member": "H₃O⁺ (hydrolysis)", "PBE0-D3(BJ)": 134.5, "r²SCAN-D4": 130.5, "LC-ωPBE-D3(BJ)": 140.1, "ωB97M-V in C-PCM": 158.6}, {"member": "HF", "ωB97M-V": 87.1, "PBE0-D3(BJ)": 84.9, "r²SCAN-D4": 81.5, "LC-ωPBE-D3(BJ)": 92.5, "ωB97M-V in C-PCM": 104.1}, {"member": "F⁻", "ωB97M-V": 128.5, "PBE0-D3(BJ)": 121.2, "r²SCAN-D4": 110.7, "LC-ωPBE-D3(BJ)": 134.0, "ωB97M-V in C-PCM": 124.8}, {"member": "HF₂⁻", "ωB97M-V": 99.6, "PBE0-D3(BJ)": 100.2, "r²SCAN-D4": 86.5, "LC-ωPBE-D3(BJ)": 106.9, "ωB97M-V in C-PCM": 97.7}, {"member": "HF with H₃O⁺", "ωB97M-V": 108.8, "PBE0-D3(BJ)": 108.6, "r²SCAN-D4": 99.2, "LC-ωPBE-D3(BJ)": 111.8, "ωB97M-V in C-PCM": 128.2}, {"member": "F⁻ with NH₄⁺", "ωB97M-V": 117.2, "PBE0-D3(BJ)": 111.0, "r²SCAN-D4": 103.2, "LC-ωPBE-D3(BJ)": 123.3, "ωB97M-V in C-PCM": 113.2}, {"member": "HF₂⁻ with NH₄⁺", "ωB97M-V": 88.7, "PBE0-D3(BJ)": 87.1, "r²SCAN-D4": 79.3, "LC-ωPBE-D3(BJ)": 91.7, "ωB97M-V in C-PCM": 95.0}, {"member": "water, helped by H₃PO₄", "ωB97M-V": 147.6, "PBE0-D3(BJ)": 140.0, "r²SCAN-D4": 132.2, "LC-ωPBE-D3(BJ)": 142.7, "ωB97M-V in C-PCM": 159.5}, {"member": "water, helped by NH₃", "ωB97M-V": 108.3, "PBE0-D3(BJ)": 98.5, "r²SCAN-D4": 89.7, "LC-ωPBE-D3(BJ)": 105.9, "ωB97M-V in C-PCM": 108.3}, {"member": "OH⁻ with N(CH₃)₄⁺", "ωB97M-V": 81.4, "PBE0-D3(BJ)": 76.9, "r²SCAN-D4": 74.5, "LC-ωPBE-D3(BJ)": 81.0, "ωB97M-V in C-PCM": 85.5}, {"member": "NH₂O⁻", "ωB97M-V": 83.8, "PBE0-D3(BJ)": 80.7, "r²SCAN-D4": 73.8, "LC-ωPBE-D3(BJ)": 85.6}, {"member": "H₂O₂, as an oxidant", "ωB97M-V": 146.3, "PBE0-D3(BJ)": 133.0, "r²SCAN-D4": 102.2, "LC-ωPBE-D3(BJ)": 167.3, "ωB97M-V in C-PCM": 150.1}, {"member": "HO₂⁻, as an oxidant", "ωB97M-V": 107.5, "PBE0-D3(BJ)": 92.0, "r²SCAN-D4": 58.2, "LC-ωPBE-D3(BJ)": 136.2, "ωB97M-V in C-PCM": 99.2}, {"member": "peracetic acid, as an oxidant", "ωB97M-V": 141.2, "PBE0-D3(BJ)": 107.7, "r²SCAN-D4": 74.6, "LC-ωPBE-D3(BJ)": 160.1, "ωB97M-V in C-PCM": 157.2}, {"member": "H₂O₂ with HF, as an oxidant", "ωB97M-V": 145.1, "PBE0-D3(BJ)": 131.7, "r²SCAN-D4": 103.0, "LC-ωPBE-D3(BJ)": 164.6, "ωB97M-V in C-PCM": 149.1}, {"member": "H₂O₂ with F⁻, as an oxidant", "ωB97M-V": 149.5, "PBE0-D3(BJ)": 133.6, "r²SCAN-D4": 99.8, "LC-ωPBE-D3(BJ)": 177.7, "ωB97M-V in C-PCM": 141.6}, {"member": "H₂O₂ with NH₃, as an oxidant", "ωB97M-V": 121.5, "PBE0-D3(BJ)": 103.9, "r²SCAN-D4": 68.1, "LC-ωPBE-D3(BJ)": 145.4, "ωB97M-V in C-PCM": 125.6}, {"member": "H₂O₂ with HCl, as an oxidant", "ωB97M-V": 138.5, "PBE0-D3(BJ)": 115.4, "r²SCAN-D4": 83.6, "LC-ωPBE-D3(BJ)": 158.0, "ωB97M-V in C-PCM": 140.1}, {"member": "peracetic acid with HF, as an oxidant", "ωB97M-V": 139.5, "PBE0-D3(BJ)": 116.8, "LC-ωPBE-D3(BJ)": 155.4, "ωB97M-V in C-PCM": 147.0}, {"member": "H₂SO₅, as an oxidant", "ωB97M-V": 135.8, "PBE0-D3(BJ)": 103.2, "r²SCAN-D4": 72.8, "LC-ωPBE-D3(BJ)": 150.4, "ωB97M-V in C-PCM": 155.4}, {"member": "ClO⁻, as an oxidant", "ωB97M-V": 100.2, "PBE0-D3(BJ)": 79.1, "r²SCAN-D4": 50.8, "LC-ωPBE-D3(BJ)": 128.1, "ωB97M-V in C-PCM": 92.3}]}, {"quantity": "the free energy of the whole reaction with the neutral reagent, between separate molecules with no explicit water at 25 °C, in kJ/mol", "methods_and_checks": ["Each cluster is a free molecule, whose name gives the bond that breaks after a dash, or as atoms 1 and 2 of its SMILES, and one step's rate isn't a film's etch rate. The functionals' values are def2-TZVPD single points by PySCF 2.15.1, in SMD water unless another continuum is named, on B3LYP-D4's structures, which a learned potential proposed, and with B3LYP-D4's vibrations. Any CCSD(T) is Psi4 1.11's DLPNO, with MP2's correction to the basis limit and ωB97M-V's solvation. The separate reactants are the cluster alone, and the etchant with its waters, each at 1 mol/L but for water, which is pure.", "Against eight measured equilibria, ωB97M-V's net reactions are 28 kJ/mol (109%) too favourable for the four in which HF replaces a borate's OH, and 6 (47%) off on average for the rest.", {"for": ["HF"], "about": "Against the NBS tables (Wagman et al., J. Phys. Chem. Ref. Data 11, Suppl. 2, 1982), ωB97M-V in SMD hydrates a lone HF 14 kJ/mol (43%) too weakly, and a water 4 kJ/mol (16%) too strongly, which by itself makes the side with HF too high."}], "members": [{"member": "water", "ωB97M-V": -39.4, "PBE0-D3(BJ)": -31.9, "r²SCAN-D4": -43.9, "LC-ωPBE-D3(BJ)": -35.0, "CCSD(T)": -37.6, "ωB97M-V in C-PCM": -46.9}, {"member": "HF", "ωB97M-V": -71.2, "PBE0-D3(BJ)": -61.1, "r²SCAN-D4": -76.3, "LC-ωPBE-D3(BJ)": -65.2, "CCSD(T)": -68.4, "ωB97M-V in C-PCM": -73.5}, {"member": "H₂O₂, as an oxidant", "ωB97M-V": -396.9, "PBE0-D3(BJ)": -390.2, "r²SCAN-D4": -393.1, "LC-ωPBE-D3(BJ)": -397.0, "CCSD(T)": -407.9, "ωB97M-V in C-PCM": -394.5}, {"member": "peracetic acid, as an oxidant", "ωB97M-V": -400.2, "PBE0-D3(BJ)": -391.2, "r²SCAN-D4": -386.9, "LC-ωPBE-D3(BJ)": -401.4, "CCSD(T)": -408.5, "ωB97M-V in C-PCM": -395.9}, {"member": "H₂SO₅, as an oxidant", "ωB97M-V": -419.1, "PBE0-D3(BJ)": -412.2, "r²SCAN-D4": -407.7, "LC-ωPBE-D3(BJ)": -422.7, "CCSD(T)": -427.7, "ωB97M-V in C-PCM": -415.7}], "agreement": {"margin": 4.0, "all methods": {"on_each_member's_sign": {"agree": 5, "disagree": 0}, "on_each_pair's_order": {"agree": 9, "disagree": 1}}, "PBE0-D3(BJ) against ωB97M-V": {"on_each_member's_sign": {"agree": 5, "disagree": 0}, "on_each_pair's_order": {"agree": 9, "disagree": 0, "too_close_to_tell": 1}, "mean_difference": 8.04, "mean_absolute_difference_as_percent_of_the_mean_size": 3.0, "mean_absolute_difference_in_changes_between_members_as_percent_of_their_mean_size": 0.8}, "r²SCAN-D4 against ωB97M-V": {"on_each_member's_sign": {"agree": 5, "disagree": 0}, "on_each_pair's_order": {"agree": 9, "disagree": 0, "too_close_to_tell": 1}, "mean_difference": 3.78, "mean_absolute_difference_as_percent_of_the_mean_size": 2.9, "mean_absolute_difference_in_changes_between_members_as_percent_of_their_mean_size": 4.8}, "LC-ωPBE-D3(BJ) against ωB97M-V": {"on_each_member's_sign": {"agree": 5, "disagree": 0}, "on_each_pair's_order": {"agree": 9, "disagree": 0, "too_close_to_tell": 1}, "mean_difference": 1.1, "mean_absolute_difference_as_percent_of_the_mean_size": 1.2, "mean_absolute_difference_in_changes_between_members_as_percent_of_their_mean_size": 2.3}, "CCSD(T) against ωB97M-V": {"on_each_member's_sign": {"agree": 5, "disagree": 0}, "on_each_pair's_order": {"agree": 9, "disagree": 0, "too_close_to_tell": 1}, "mean_difference": -4.66, "mean_absolute_difference_as_percent_of_the_mean_size": 2.4, "mean_absolute_difference_in_changes_between_members_as_percent_of_their_mean_size": 3.5}, "ωB97M-V in C-PCM against ωB97M-V": {"on_each_member's_sign": {"agree": 5, "disagree": 0}, "on_each_pair's_order": {"agree": 9, "disagree": 0, "too_close_to_tell": 1}, "mean_difference": 0.06, "mean_absolute_difference_as_percent_of_the_mean_size": 1.5, "mean_absolute_difference_in_changes_between_members_as_percent_of_their_mean_size": 2.7}}}]}